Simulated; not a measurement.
{"formula": "Mg2Al4Si5O18", "space_group": "Cccm", "property": "point defect", "of": {"defect": "P on Si's site", "site": ["Si", "4a", 0, 0, 0.25]}, "method": {"name": "HSE06 supercell at one k-point, with the atoms held where r²SCAN left them after a search in PBEsol, and corrected for its size", "program": "VASP 6.6.1, with our DFT code for the band gap and the permittivities, and pydefect 0.10.1 for the correction", "known_error": "Twenty donors' levels were 0.13 eV from measured ones on average, but the eight deeper than 0.1 eV were 0.3 off and the worst 1.2."}, "notes": ["Only the nearest neighbours are listed, so longer bonds may be left out.", "The remaining notes are on the crystal's structure and ground state.", "The gap in r²SCAN is typically 20 to 30% too narrow, by our tests."], "caution": "Some of these results are doubtful; see the notes after them.", "values": {"host_band_gap_eV": 6.72, "stable_charges": [1, -1], "transition_levels": [{"charges": "+1/-1", "above_valence_band_eV": 5.57, "below_conduction_band_eV": 1.16}]}, "structure": {"cell": {"a": 9.721, "b": 17.09, "c": 9.37}, "sites": [["Mg", "8h", 0, 0.1624, 0.25], ["Al", "8k", 0.25, 0.25, 0.25], ["Al", "8l", 0.1916, 0.0508, 0], ["Si", "4a", 0, 0, 0.25], ["Si", "8l", 0.0781, 0.3071, 0], ["Si", "8l", 0.2381, 0.6355, 0], ["O", "8l", 0.0797, 0.6648, 0], ["O", "8l", 0.1851, 0.3774, 0], ["O", "8l", 0.2499, 0.5435, 0], ["O", "16m", 0.0836, 0.0625, 0.1511], ["O", "16m", 0.1028, 0.2524, 0.1413], ["O", "16m", 0.189, 0.1737, 0.3584]], "relaxed_in": "r²SCAN", "starting_structure": "a calculated one from the Materials Project"}, "ground_state": {"method": "r²SCAN", "program": "our DFT code", "energy_above_hull_meV_per_atom": 0, "magnetic_order": "none"}, "notes_on_the_results": {"notes": ["Charges from +1 to −1 were calculated, in a supercell of 116 atoms whose images lie 9.7 Å apart. There, at one mean-value k-point, away from Γ, VASP relaxed ten defect structures with PBEsol, and then, with r²SCAN, the best at each charge that the defect held. A relaxation stops, often at its first step in the second functional, once it is predicted to gain under 4 meV more in the first or 8 meV in the second, and that gain is counted. One that runs out of steps may have up to 50 meV left. The size correction (after Kumagai and Oba) uses a static permittivity of 4.4 to 5.0 by axis. Of three sites it is on the one that is lowest at a charge of +1, by 0.01 and 0.06 eV in PBEsol. Its other charges were started only there, and on another site its levels may differ.", "VASP then ran HSE06 on three of the defect's structures and on the perfect cell, with the atoms held. Those are the states that were stable in r²SCAN or might become so, and the hybrid hasn't tested any other charge. The valence-band top is the perfect cell's highest level, moved by r²SCAN's step from its k-point to the true top, and the gap of 6.7 eV is HSE06's by our DFT code.", "As the Fermi level rises through the gap, the defect's charge goes from +1 to −1. (+1/−1) lies 5.57 eV above the valence-band top and 1.16 eV below the conduction-band bottom. It takes more than one electron at once (negative U), and there the charge 0 lies 0.26 eV higher.", "Counting from the valence-band top, the study from r²SCAN's energies, in the same gap, has (+1/−1) at 5.48 eV.", "At a charge of +1, it has 4 O at 1.55 Å, where Si had 4 O at 1.63 Å. At a charge of −1, it has 4 O at 1.67 to 1.89 Å, where Si had 4 O at 1.63 Å, and lies 0.4 Å off the site.", "HSE06 often makes so wide a gap too narrow, by a few tenths of an eV or, in the widest, by over 2 eV, so levels may lie further from one edge or both than is given, and one just inside the true gap may be missed.", "The remaining notes are on the crystal's structure and ground state.", "Learned potentials relaxed some other structures of this formula and put them higher, and DFT didn't calculate them, so one may still be lower."]}, "run_times": {"this_property": ["Our DFT code, r²SCAN single point (58 atoms, 16 k-points): 33 s on 4 vCPUs (AMD EPYC).", "Our DFT code, HSE06 single point with band energies (58 atoms, 8 k-points, bands at 1 k-point): 2.2 min on 32 vCPUs (AMD EPYC).", "Our DFT code, r²SCAN single point with band energies (58 atoms, 3×3×3 k-mesh, bands at 4 k-points): 15 s on 16 vCPUs (AMD EPYC).", "Our DFT code, r²SCAN DFPT Γ-point phonons, permittivity and Born charges with their ground state (58 atoms, 16 k-points, further k-points of its own for the field's response): 4.8 min on 16 vCPUs (AMD EPYC).", "pydefect, finite-size charge corrections, 11 runs: 2 to 3 s each on 4 vCPUs, summing to 30 s.", "Its runs, timed or not, include those on the perfect crystal, and the semilocal search for the defect's structures."]}}